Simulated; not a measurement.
{"formula": "Mn3InN", "space_group": "Pm-3m", "property": "magnetocrystalline anisotropy and orbital moments", "method": {"name": "r²SCAN with spin–orbit coupling, in the projected form, by second variation, summed by tetrahedra, without the spins' canting", "program": "dft", "known_error": "On 20 ferromagnetic metals in our tests, given their measured structures and orders, it had the measured easy direction for 16 and the anisotropy constant within a factor of two for 10, but another order can reverse its sign. r²SCAN has no unique form for spins that can tilt. On 60 random magnets with small cells, in the DFT code but with smearing, older PAW data and coarser k-meshes, the spin–orbit part in its multicollinear form, which we trust less, differed from the projected form's by a median of 21%, and had the other sign for 6."}, "notes": ["The anisotropy is for 0 K, and includes the dipolar energy. We haven't tested the orbital moments against measurements.", "The remaining notes are on the crystal's structure and ground state.", "r²SCAN can give a metal moments that are too large, or that the real one lacks, and can choose the wrong order.", "r²SCAN's large moments on Mn made several metals' volumes over 5% too large in our tests."], "caution": "The crystal's structure or ground state is in some doubt; see the notes after the results.", "values": {"anisotropy_constant_MJ_per_m3": -0.38, "anisotropy_energy_meV_per_magnetic_atom": -0.054, "easy_plane_at_right_angles_to": "c", "direction_is_clear_of_the_k_point_error": true, "field_that_turns_it_out_of_the_plane_T": 1.6, "spin_magnetisation_T": 0.59, "orbital_moments_μB": {"spins along c": {"Mn": 0.011, "In": -0.001, "N": -0.004}, "spins along a": {"Mn": 0.01, "In": -0.002, "N": 0.0}}}, "measured": ["Measured: saturation moment per atom 0.618 μB (perovskite, ferromagnetic, per Mn atom)."], "structure": {"cell": {"a": 4.097}, "sites": [["Mn", "3c", 0, 0.5, 0.5], ["In", "1a", 0, 0, 0], ["N", "1b", 0.5, 0.5, 0.5]], "relaxed_in": "r²SCAN", "starting_structure": "a calculated one, made by putting other elements into a structure from the Materials Project or the Crystallography Open Database and relaxing it with the learned potential PET-OMat"}, "ground_state": {"method": "r²SCAN", "program": "dft", "energy_above_hull_meV_per_atom": 0, "magnetic_order": "ferrimagnetic"}, "notes_on_the_results": {"notes": ["In the calculated order, spins are opposed in 2/3 of the Mn–Mn pairs at 2.90 Å and in none at 4.10 Å. The real crystal's pattern can be another.", "Spin–orbit coupling is added to the collinear state by second variation. In r²SCAN the spin moments within atomic spheres are Mn 3.26 and −3.31; In −0.07 μB.", "The spins lie in the plane at right angles to c. Along c they cost 0.054 meV per magnetic atom more, so K = −0.380 MJ/m³, to within about 0.054 from the k-points and how they are summed. The order has less symmetry than the crystal, and these directions are for one of its domains.", "In meV per magnetic atom, the energy along a less that along c is made of +0.029 from spin–orbit coupling in second variation with smearing, +0.009 from removing the smearing and −0.092 from the dipolar fields between the atoms (without a sample's shape). Half the change in each element's spin–orbit energy is Mn +0.015, In +0.015, N +0.000. That splits what two elements cause together equally between them, and would add up to the first part if second order were exact.", "Orbital moments are means over a site's atoms, projected on orthogonalised (Löwdin) atomic orbitals, in second variation, and positive where parallel to the atom's spin.", "As a magnet it has no easy axis, and so no magnetic hardness.", "The dipolar part is summed over the spin density of the run without spin–orbit coupling. It leaves out each atom's field on itself, taking an atom to be all the points that lie nearest to it. With touching spheres as the atoms, it would be −0.090 meV per magnetic atom, in place of −0.092.", "In its projected form, r²SCAN sees the spin density only along the direction that is being tested, so a tilt of the spins away from that direction has no exchange field. Symmetry lets the spins cant when they lie along some of these directions. The projected form leaves out the energy of that canting, which can exceed the whole anisotropy, and reverse its sign.", "The finest k-mesh has 5,832 points. The directions' energies are summed on it by tetrahedra, which have no smearing but converge more slowly with the k-mesh. The density, the spin and orbital moments and the elements' shares have a Gaussian smearing of 0.1 eV. The PAW data and the cutoff, of 561 eV, are the defaults of the DFT code.", "The remaining notes are on the crystal's structure and ground state.", "A non-collinear magnetic order, of which none was calculated, is likely to be lower."]}, "run_times": {"this_property": ["r²SCAN single point (5 atoms, 9×9×9 k-mesh, spin-polarised): 19 s on 4 vCPUs (Intel Xeon).", "NumPy and SciPy, dipolar sum over the spin density: 4 s on 4 vCPUs (Intel Xeon).", "r²SCAN single point with force-theorem magnetic anisotropy, continued from the converged state (5 atoms, 9×9×9 k-mesh, 18×18×18 k-mesh for the non-self-consistent bands, spin-polarised): 3.1 min on 4 vCPUs (Intel Xeon).", "Together these used 14 vCPU-minutes."]}}